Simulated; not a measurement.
{"formula": "Bi2MgO6", "space_group": "P4_2/mnm", "property": "phonon-limited carrier mobility", "of": {"carriers": "holes"}, "method": {"name": "An attempt at the Boltzmann equation with all phonons and electron–phonon matrix elements in PBEsol at the structure given", "program": "ABINIT 10.8.3"}, "notes": ["The remaining notes are on the crystal's structure and ground state.", "The ground state's two gaps alone don't show whether spin–orbit coupling has inverted the bands."], "caution": "Some of these results are doubtful; see the notes after them.", "values": {"drift_mobility_300K_cm2_per_V_s": null}, "structure": {"cell": {"a": 4.843, "c": 9.762}, "sites": [["Bi", "4e", 0, 0, 0.333], ["Mg", "2a", 0, 0, 0], ["O", "4f", 0.3035, 0.3035, 0], ["O", "8j", 0.3075, 0.3075, 0.3344]], "relaxed_in": "r²SCAN", "starting_structure": "a calculated one from the Materials Project"}, "ground_state": {"method": "r²SCAN", "program": "our DFT code", "energy_above_hull_meV_per_atom": 14, "magnetic_order": "none"}, "notes_on_the_results": {"notes": ["No value is given, since we calculate the scattering in PBEsol, in which this crystal's valence and conduction bands overlap or lie under 0.1 eV apart, or else meet once spin–orbit coupling is added.", "The remaining notes are on the crystal's structure and ground state.", "In r²SCAN, a gap as narrow as this crystal's is often half the real one, or less."], "on_the_method": {"known_error": "It leaves out defects, dopants, polarons and two-phonon scattering, and our tests, in which ten mobilities came out 0.7 to 3.2 times those measured, had no run that failed a check, as this one did."}}, "run_times": {"this_property": ["ABINIT, PBEsol search for band valleys with its ground state (18 atoms): 21 min on 32 vCPUs (AMD EPYC)."]}}